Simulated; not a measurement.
{"material": "amorphous Ta₆₈Si₃₂ oxide", "family": "amorphous high-κ oxides", "design": {"base": "Ta", "second": "Si", "second_percent": 32, "third": null, "third_percent": 0, "fourth": null, "fourth_percent": 0, "nitrogen": 0}, "nominal_atomic_percent": {"O": 70.06, "Si": 9.58, "Ta": 20.36}, "method": "One cell of this glass, which learned potentials quenched from the melt and DFT then relaxed. One cell's values scatter about the glass's. Springs kept the hot anions from pairing. So fast a quench leaves more disorder than a real glass has, and the composition may really crystallise or unmix. VASP then calculated the cells in r²SCAN+rVV10 at one k-point, without spin. A cell counts as relaxed if no force is over 0.15 eV/Å. A learned potential proposes how the ions follow a strain or a field, and directions in which it slides are pinned. That can leave one cell's modulus a fifth too high. The moduli are Voigt's averages, an upper bound. Neighbours are counted within 1.32 times the cation's usual distance to its three nearest anions, and their means are over the cations. The mean bond length averages each kind of bond's median. The formation energy is from the elements' crystals and molecules, whose runs had their own cutoff and k-meshes, with no correction. The electrons' responses are plain r²SCAN's. The spectrum is of independent electrons on a finer mesh, with the empty bands raised by HSE06's shift. Tauc's line is fitted where α is 30,000 to 200,000 per cm, and no gap is given where it ends well below the cells' lowest transitions. The index is at 633 nm, from ε∞ in a finite field, with that spectrum's dispersion.", "check_against_measurements": {"summary": "Against measurements on dense films and bulk glasses of oxides and oxynitrides, this method's mean error, and its root-mean-square error in a change, were: density 1% low and 5% (45 cases); Young's modulus 18% low and 21% (29 cases); index 1% high and 3% (34 cases); dielectric constant κ 3% low and 37% (76 cases); Tauc gap 13% low and 23% (31 cases, and 1 with no value). Over amorphous materials of all sorts, they were 1% high and 2% for 50 bond lengths, and 1% high and 13% for 53 coordination numbers. No formation energy or thermal conductivity was compared.", "properties": {"density": {"bar": "met", "least_change_taken_as_resolved": "12%"}, "Young's modulus": {"bar": "missed, with an error in a change of 21% (23% among films), against a bar of 11% and 64% for predicting no change", "least_change_taken_as_resolved": "26%"}, "refractive index": {"bar": "missed, with an error in a change of 4.1% among films, against a bar of 3.5% and 19% for predicting no change", "least_change_taken_as_resolved": "7%"}, "dielectric constant κ": {"bar": "missed, with an error in a change of 37% (45% among films), against a bar of 15% and 90% for predicting no change", "least_change_taken_as_resolved": "57%"}, "Tauc gap": {"bar": "missed, with an error in a change of 23%, against a bar of 9% and 39% for predicting no change", "least_change_taken_as_resolved": "26%"}, "mean bond length": {"bar": "missed, with an error in a change of 2.7% among films, against a bar of 2% and 22% for predicting no change", "least_change_taken_as_resolved": "4%"}, "mean coordination number": {"bar": "missed, with an error in a change of 13% (15% among films), against a bar of 10% and 69% for predicting no change", "least_change_taken_as_resolved": "17%"}}}, "atoms_in_the_cell": {"O": 70, "Si": 10, "Ta": 20}, "density_g_per_cm3": 5.888, "youngs_modulus_gpa": 95.67, "mean_coordination": 5.033, "mean_bond_length_angstrom": 1.856, "formation_energy_ev_per_atom": -3.001, "bulk_modulus_gpa": 68.747, "shear_modulus_gpa": 37.723, "failures": [], "structure_from_the_learned_potential": {"cubic_cell_side_angstrom": 11.283, "positions_angstrom": {"O": [[8.914, 5.315, 3.291], [4.909, 10.633, 7.932], [2.284, 9.449, 9.01], [7.177, 9.863, 4.774], [10.89, 4.068, 2.049], [2.745, 0.57, 9.665], [0.576, 4.21, 4.606], [9.151, 5.481, 0.605], [10.918, 6.686, 2.189], [3.252, 4.632, 5.85], [2.431, 3.326, 3.221], [11.108, 8.688, 4.354], [5.014, 2.394, 2.099], [10.477, 4.248, 7.672], [7.597, 10.169, 7.734], [9.919, 2.081, 0.643], [6.608, 3.718, 7.702], [8.795, 3.046, 9.416], [11.266, 9.239, 1.638], [3.674, 5.668, 3.072], [7.135, 1.185, 3.655], [3.221, 0.536, 1.802], [4.458, 7.986, 8.549], [0.455, 4.973, 11.043], [2.395, 0.268, 6.673], [0.944, 1.974, 1.875], [7.7, 7.665, 0.222], [0.147, 7.826, 10.722], [9.871, 1.941, 3.489], [9.391, 0.891, 7.966], [5.981, 5.165, 5.491], [1.554, 6.709, 4.133], [8.017, 0.144, 1.5], [0.124, 2.366, 9.833], [6.555, 9.569, 10.13], [5.621, 2.566, 10.666], [0.637, 10.486, 10.734], [7.524, 1.11, 6.205], [4.154, 2.411, 7.749], [5.923, 5.543, 1.524], [4.844, 10.431, 3.559], [10.995, 6.829, 7.137], [10.948, 9.073, 8.244], [5.452, 2.561, 5.45], [3.166, 9.845, 0.115], [1.519, 8.36, 6.562], [8.759, 5.656, 6.399], [9.224, 6.131, 9.021], [7.835, 3.401, 4.824], [2.143, 6.706, 0.882], [3.878, 4.194, 0.912], [4.532, 8.061, 1.709], [1.755, 6.499, 9.396], [7.433, 7.205, 4.52], [7.626, 9.115, 2.348], [7.532, 3.203, 1.664], [6.931, 1.132, 8.779], [0.415, 1.881, 7.1], [6.91, 4.626, 10.534], [4.646, 5.336, 8.111], [6.44, 8.177, 6.716], [5.791, 10.369, 1.258], [6.591, 6.948, 9.214], [2.172, 2.747, 0.01], [4.43, 6.327, 10.628], [1.055, 1.299, 4.644], [9.011, 8.572, 6.105], [9.402, 9.698, 11.111], [2.389, 9.123, 2.828], [11.165, 10.749, 6.108]], "Si": [[0.91, 0.702, 6.132], [9.934, 5.433, 2.04], [4.966, 6.547, 9.13], [1.14, 6.459, 10.913], [7.486, 8.469, 5.522], [9.894, 5.754, 7.57], [2.191, 10.43, 10.294], [6.941, 2.073, 5.051], [10.957, 9.315, 0.074], [7.868, 0.442, 7.629]], "Ta": [[5.778, 3.716, 0.944], [3.872, 9.935, 1.915], [8.699, 1.808, 1.985], [3.115, 2.397, 1.666], [0.794, 8.059, 2.931], [10.363, 2.486, 8.343], [1.227, 8.052, 8.35], [8.026, 6.149, 10.477], [7.585, 9.541, 0.479], [7.799, 5.352, 4.852], [10.838, 8.888, 6.257], [6.043, 9.094, 8.359], [2.378, 5.058, 4.263], [4.943, 4.085, 6.64], [6.935, 2.935, 9.313], [6.656, 10.61, 3.106], [0.35, 3.122, 0.298], [3.622, 0.69, 8.009], [4.148, 6.311, 1.26], [0.349, 2.673, 3.569]]}}, "structure_relaxed_by_dft": {"cubic_cell_side_angstrom": 11.229, "positions_angstrom": {"O": [[8.772, 5.157, 3.231], [4.949, 10.558, 7.881], [2.517, 9.922, 8.733], [7.281, 9.79, 4.729], [10.887, 4.129, 2.047], [2.821, 0.787, 9.802], [0.531, 4.135, 4.646], [9.091, 5.383, 0.556], [10.649, 6.769, 2.22], [3.163, 4.651, 5.886], [2.384, 3.295, 3.246], [11.097, 8.722, 4.423], [4.935, 2.422, 2.124], [10.53, 4.224, 7.678], [7.597, 10.088, 7.826], [9.793, 2.15, 0.69], [6.567, 3.67, 7.584], [8.74, 3.089, 9.333], [11.145, 9.346, 1.647], [3.63, 5.639, 3.098], [7.03, 1.142, 3.626], [3.163, 0.532, 1.728], [4.222, 7.893, 8.428], [0.402, 5.008, 10.877], [2.536, 0.398, 6.577], [0.899, 1.971, 1.833], [7.753, 7.649, 0.098], [11.207, 7.746, 10.842], [9.773, 1.962, 3.501], [9.301, 0.926, 7.821], [5.864, 5.125, 5.409], [1.429, 6.638, 3.997], [7.995, 0.078, 1.525], [0.075, 2.257, 9.838], [6.42, 9.524, 10.119], [5.593, 2.562, 10.629], [0.645, 10.398, 10.572], [7.261, 0.986, 6.198], [4.21, 2.372, 7.757], [5.877, 5.556, 1.518], [4.794, 10.308, 3.569], [10.849, 6.661, 6.735], [0.274, 8.684, 8.269], [5.3, 2.53, 5.358], [3.107, 9.732, 0.055], [1.833, 8.062, 6.373], [8.584, 5.41, 6.436], [9.207, 6.175, 8.881], [7.742, 3.293, 4.846], [2.078, 6.675, 0.898], [3.822, 4.205, 0.915], [4.501, 8.049, 1.698], [1.826, 6.672, 9.39], [7.608, 7.153, 4.569], [7.48, 8.962, 2.273], [7.439, 3.188, 1.68], [6.891, 1.124, 8.804], [0.453, 1.821, 7.093], [6.8, 4.682, 10.419], [4.598, 5.254, 8.112], [6.455, 8.165, 6.656], [5.723, 10.379, 1.251], [6.461, 7.022, 9.105], [2.119, 2.864, 0.014], [4.369, 6.34, 10.593], [0.955, 1.187, 4.621], [9.084, 8.604, 6.25], [9.332, 9.736, 10.985], [2.33, 9.086, 2.787], [0.132, 10.513, 6.327]], "Si": [[0.974, 0.623, 6.145], [9.824, 5.414, 2.037], [4.88, 6.495, 9.089], [1.07, 6.512, 10.845], [7.616, 8.434, 5.548], [9.834, 5.663, 7.443], [2.216, 10.544, 10.24], [6.798, 2.002, 5.032], [10.873, 9.299, 0.06], [7.775, 0.436, 7.619]], "Ta": [[5.722, 3.724, 0.94], [3.809, 9.897, 1.886], [8.594, 1.787, 2.027], [3.051, 2.413, 1.649], [0.679, 8.093, 2.917], [10.338, 2.455, 8.295], [2.082, 8.132, 8.174], [8.044, 6.116, 10.374], [7.536, 9.528, 0.462], [7.688, 5.253, 4.826], [10.973, 8.602, 6.377], [6.059, 9.028, 8.319], [2.298, 5.034, 4.273], [4.852, 4.004, 6.601], [6.878, 2.961, 9.244], [6.594, 10.495, 3.104], [0.292, 3.179, 0.284], [3.627, 0.648, 8.064], [4.071, 6.297, 1.292], [0.332, 2.618, 3.571]]}}, "run_times": ["melt and quench on the learned potential PET-MAD-S 1.6 (with VASP's single points, to correct its pressure), 6 runs (97 to 100 atoms): 3,244 to 8,329 s each on 4 vCPUs (AMD EPYC, Intel Xeon).", "r²SCAN+rVV10 relaxation in VASP, 6 runs (97 to 100 atoms): 412 to 1,150 s each on 16 vCPUs (AMD EPYC, Intel Xeon).", "r²SCAN response to a field in VASP, 4 runs (97 to 100 atoms): 1,161 to 3,184 s each on 16 vCPUs (AMD EPYC, Intel Xeon).", "r²SCAN+rVV10 force constants in VASP, 4 runs (97 to 100 atoms): 701 to 1,017 s each on 16 vCPUs (AMD EPYC).", "r²SCAN+rVV10 elastic constants in VASP, 6 runs (97 to 100 atoms): 760 to 1,826 s each on 16 vCPUs (AMD EPYC, Intel Xeon).", "HSE06 levels in VASP, 4 runs (97 to 100 atoms): 197 to 469 s each on 16 vCPUs (AMD EPYC, Intel Xeon).", "r²SCAN optical spectrum in VASP, 4 runs (97 to 100 atoms): 427 to 904 s each on 16 vCPUs (AMD EPYC, Intel Xeon).", "r²SCAN response to a field in VASP (again, by damped steps, as the Born charges had missed their sum rule) (97 atoms): 2,584 s on 16 vCPUs (AMD EPYC)."]}